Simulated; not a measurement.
{"formula": "Au2SeS", "space_group": "Cm", "property": "electric field gradients and quadrupole couplings", "method": {"name": "r²SCAN+rVV10", "program": "dft", "known_error": "These runs use's own PAW data, which differ from the ground state's."}, "notes": ["The gradients are for atoms at rest. Vzz is the tensor's principal value of largest size. A coupling is the size of eQVzz/h, for the isotope's tabulated quadrupole moment Q (Stone, IAEA, INDC(NDS)-0833, 2021). A site's number counts its element's sites in the structure's order.", "Spin–orbit coupling is left out, which can move the gradients at and beside Au. In our tests it moved some heavy elements' by next to nothing, and Bi's in Bi₂Se₃ by over half."], "caution": "The crystal's structure or ground state is in some doubt; see the notes after the results.", "values": {"sites": {"Au1": {"Vzz_1e21_V_per_m2": -48.4, "asymmetry": 0.01, "Vzz_axis": "along its bonds to S and Se", "isotope": "197Au", "quadrupole_coupling_size_MHz": 641, "highest_NQR_line_MHz": 320}, "Au2": {"Vzz_1e21_V_per_m2": 22.8, "asymmetry": 0.38, "Vzz_axis": "at 88° to its shortest bond (to S)", "isotope": "197Au", "quadrupole_coupling_size_MHz": 302, "highest_NQR_line_MHz": 155}, "Se": {"Vzz_1e21_V_per_m2": -16.3, "asymmetry": 0.03}, "S": {"Vzz_1e21_V_per_m2": -6.36, "asymmetry": 0.19, "isotope": "33S", "quadrupole_coupling_size_MHz": 10.7, "highest_NQR_line_MHz": 5.37}}}, "structure": {"cell": {"a": 8.284, "b": 3.59, "c": 6.262, "beta": 104.91}, "sites": [["Au", "2a", 0, 0, 0], ["Au", "2a", 0.4996, 0, 0.4857], ["Se", "2a", 0.1581, 0, 0.7236], ["S", "2a", 0.8529, 0, 0.2667]], "relaxed_in": "r²SCAN+rVV10", "starting_structure": "a calculated one from the Open Quantum Materials Database"}, "ground_state": {"method": "r²SCAN+rVV10", "program": "dft", "energy_above_hull_meV_per_atom": 4, "magnetic_order": "none"}, "notes_on_the_results": {"notes": ["By Löwdin's projections in the DFT code, Au1's d orbitals hold 9.67 electrons, and dxy + dx²−y² − (dxz + dyz)/2 − dz² is +0.24, with z along the axis of Vzz; Au2's d orbitals hold 9.43 electrons, and dxy + dx²−y² − (dxz + dyz)/2 − dz² is −0.41, with z along the axis of Vzz. These counts move charge from anions to cations, so they compare only between sites with like neighbours, and to about 0.03 electron. A positive imbalance makes Vzz more positive, but uneven p orbitals, which aren't counted, often outweigh it.", "The gradient at Au1 and Au2 is less sure than the known error says. Those of linear gold(I) were 11 to 38% too small, and those of square-planar gold(III) up to 1.9 mm/s off, most of all where the measured one is near zero.", "The remaining notes are on the crystal's structure and ground state.", "In r²SCAN+rVV10, a gap as narrow as this crystal's is often half the real one, or less."]}, "run_times": {"this_property": ["r²SCAN+rVV10 single point with electric field gradients (4 atoms, 450 k-points): 22 s on 4 vCPUs (Intel Xeon).", "r²SCAN+rVV10 single point (4 atoms, 450 k-points): 25 s on 4 vCPUs (AMD EPYC).", "Together these used 3.1 vCPU-minutes."]}}